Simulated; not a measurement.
{"formula": "Ba5Bi3O11", "space_group": "Amm2", "property": "magnetic ground state among collinear orders", "method": {"name": "r²SCAN", "program": "dft", "known_error": "On oxides and halides that come out as metals without a U in our tests, it told rightly whether a magnet has a net moment or is an antiferromagnet in 25 of 44, and gave moments to 32 of 38 that have no magnetic order. Its competing phases and elements may have used one too. Put on one zero, their energies agreed within 0.13 meV per atom in nine of ten, but about one magnetic run in fifty ended in another state."}, "notes": ["The moments are spins alone, and a site's is that within a sphere whose radius is about 0.4 of its atom's shortest bond.", "A label such as Bi1 counts that element's sites, in the structure's order.", "The values with spin–orbit coupling rest on a further run, with no atom moved and the spins started along c. All the others leave it out.", "Without a U, r²SCAN can turn an insulating oxide or halide with moments into a metal.", "r²SCAN can give a metal moments that are too large, or that the real one lacks, and can choose the wrong order."], "caution": "Some of these results are doubtful; see the notes after them.", "structure": {"cell": {"a": 9.127, "b": 8.747, "c": 8.791}, "sites": [["Ba", "2a", 0, 0, 0], ["Ba", "8f", 0.2741, 0.2527, 0.2702], ["Bi", "2a", 0, 0, 0.4893], ["Bi", "2b", 0.5, 0, 0.0188], ["Bi", "2b", 0.5, 0, 0.5112], ["O", "2a", 0, 0, 0.7257], ["O", "2b", 0.5, 0, 0.2585], ["O", "2b", 0.5, 0, 0.7769], ["O", "4c", 0.25, 0, 0.4856], ["O", "4c", 0.2698, 0, 0.0279], ["O", "4d", 0, 0.2136, 0.3656], ["O", "4e", 0.5, 0.2415, 0.0106]], "relaxed_in": "r²SCAN", "starting_structure": "a calculated one from the Alexandria database"}, "values": {"magnetic_order": "antiferromagnetic", "kind_of_order_is_decided_in_this_method": true, "net_moment_μB_per_formula_unit": 0.0, "site_moments_μB": {"Bi1": [0.06, -0.06], "O1": [0.11, -0.11], "O4": [0.05, -0.05], "O6": [0.16, -0.16]}, "with_spin_orbit": {"sizes_of_spin_moments_μB": {"O": {"from": 0.0, "to": 0.16}}}, "without_it_on_the_same_k_points": {"sizes_of_spin_moments_μB": {"O": {"from": 0.0, "to": 0.16}}}, "list_of_orders": [{"order": "the ground state's order (spins opposed in all of the O1–O6 pairs at 2.80 Å and all of the O1–O1 pairs at 9.13 Å)", "energy_meV_per_magnetic_atom": -5.0}, {"order": "parallel spins", "energy_meV_per_magnetic_atom": 0}, {"order": "spins opposed in all of the O1–O6 pairs at 2.80 Å and none of the O1–O1 pairs at 9.13 Å", "energy_meV_per_magnetic_atom": 0.3}]}, "ground_state": {"method": "r²SCAN", "program": "dft", "energy_above_hull_meV_per_atom": 75}, "notes_on_the_results": {"notes": ["By their coarse meshes of k-points, the list's energies can be several meV off.", "Spins are opposed in all of the O1–O6 pairs at 2.79 Å and in none at 3.68 Å. The spins form (102) layers 1.1 to 2.9 Å apart, two up and two down.", "This is the lowest state found from ten collinear starts. The list's distances and energies, per magnetic atom, are from rougher runs with fewer k-points, on the structure relaxed from parallel spins. With the two compared states relaxed and with the full k-points, this state lies 6.9 meV per magnetic atom below parallel spins. The list leaves out further states, from +0.7 up. The atoms that count as magnetic here are 3/11 of the O.", "By the formula's charges, its Bi has a partly filled s shell, so in the real crystal those ions may split into two valences, and have no moments. In our tests the lowest forms of BaBiO₃, SrBiO₃ and BiO₂ had two Bi sites and no moments."]}}